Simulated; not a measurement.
{"series": "Si(CH3)(N(CH3)2)*, on the clean faces of conductors", "what_changes": "the face", "about": "These values are gathered from the members' own records, and the series may have further members that aren't given here. A pair of members is compared in the methods that have both. The methods disagree on it if two put it in opposite orders, each by more than any stated margin, and it's otherwise too close to tell if one is within that margin. Signs are counted likewise. A percentage is null where the mean size is within the margin. Agreement between methods doesn't show that they're right.", "quantities": [{"quantity": "the energy of 3 CH4(g) + SiH4(g) + NH3(g) → Si(CH3)(N(CH3)2)* + 5 H2(g), in eV", "methods_and_checks": ["Plane-wave PAW DFT. rev-vdW-DF2 made the structures and vibrations, from starts that learned potentials proposed, and r²SCAN+rVV10, optB88-vdW and RPBE are single points on those structures. optB88-vdW is close kin to rev-vdW-DF2, so their agreement shows little, and RPBE has no dispersion, so it binds large fragments too weakly. A star marks what is adsorbed. Each fragment is alone in its cell on a clean face, where a film that grows is crowded and rough. Energies are electronic, with no zero-point energy unless they say so. Against 9 binding energies of H, O and small molecules on Ru, Rh and Ir, derived from measurements, the mean absolute error was 0.33 eV (29% of the mean size) in rev-vdW-DF2, 0.49 (43%) in r²SCAN+rVV10, 0.33 (29%) in optB88-vdW and 0.29 (25%) in RPBE. In rev-vdW-DF2, all of them were too strong. RPBE's error is mostly that of NH₃ and two alkanes, which it binds too weakly or not at all. In rev-vdW-DF2, 7 differences between them of over 0.2 eV (0.61 on average) were 25% off, and 100% had the right sign. So rev-vdW-DF2 missed our pass mark (0.2 eV and 25%, with differences under 50% off and 85% right in sign). Trends between faces are barely tested. No measured case had a halogen, a precursor or a large ligand, or was on Mo or a compound."], "members": [{"member": "Mo(110)", "rev-vdW-DF2": -0.27, "r²SCAN+rVV10": -0.17, "optB88-vdW": -0.24, "RPBE": 1.47}, {"member": "W(110)", "rev-vdW-DF2": -0.53, "r²SCAN+rVV10": -0.54, "optB88-vdW": -0.48, "RPBE": 1.2}], "agreement": {"margin": 0.05, "all methods but RPBE": {"on_each_member's_sign": {"agree": 2, "disagree": 0}, "on_each_pair's_order": {"agree": 1, "disagree": 0}}, "all methods": {"on_each_member's_sign": {"agree": 0, "disagree": 2}, "on_each_pair's_order": {"agree": 1, "disagree": 0}}, "r²SCAN+rVV10 against rev-vdW-DF2": {"on_each_member's_sign": {"agree": 2, "disagree": 0}, "on_each_pair's_order": {"agree": 1, "disagree": 0}, "mean_difference": 0.045, "mean_absolute_difference_as_percent_of_the_mean_size": 13.8, "mean_absolute_difference_in_changes_between_members_as_percent_of_their_mean_size": 42.3}, "optB88-vdW against rev-vdW-DF2": {"on_each_member's_sign": {"agree": 2, "disagree": 0}, "on_each_pair's_order": {"agree": 1, "disagree": 0}, "mean_difference": 0.04, "mean_absolute_difference_as_percent_of_the_mean_size": 10.0, "mean_absolute_difference_in_changes_between_members_as_percent_of_their_mean_size": 7.7}, "RPBE against rev-vdW-DF2": {"on_each_member's_sign": {"agree": 0, "disagree": 2}, "on_each_pair's_order": {"agree": 1, "disagree": 0}, "mean_difference": 1.73, "mean_absolute_difference_as_percent_of_the_mean_size": 433.8, "mean_absolute_difference_in_changes_between_members_as_percent_of_their_mean_size": 3.8}}}]}